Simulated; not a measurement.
{"formula": "SrIn2Ga2", "space_group": "I4/mmm", "property": "orbital make-up of the electronic states", "method": {"name": "r²SCAN, with Löwdin's projections of the states", "program": "our DFT code", "known_error": "In our tests on 61 crystals, our DFT code and VASP agreed within 0.05 eV on a centre and 1 point on a share nine times in ten, but another choice of orbitals often changes a share by 10 to 60% of itself, and typically moves a centre by 0.1 eV, or by 0.3 for an early metal's d and 0.7 for a metal's p."}, "notes": ["Our DFT code projects the states on free atoms' orbitals, made orthogonal by Löwdin's method, and our own script averages over energy, so counts and shares are approximate.", "A shell's centre is the mean energy of the middle 80% of its filled states, over all its element's atoms, and its marks are the means around their 10% and 90% points. Its count includes its share of the bonds, so a formally empty shell has one too.", "Energies are from the Fermi level, and states are counted down to −17 eV. A shell may have gaps between its marks, so its centre is a mean and needn't be a level. Weight in a distant band can pull a mark far out, and the centre too.", "Densities of states are of both spins, and are converged to about 5%, except beside narrow peaks and in dips. Those at the Fermi level are averaged over about 0.1 eV, so beside a steep edge they take in its tail.", "The rest of the states lies in shells that aren't named, such as most elements' outer s, or in no orbital, as between the atoms. Most metals' empty p shells aren't projected on, so their neighbours' counts and shares take in part of that weight.", "The empty d shell of Sr is projected on for the shares, and not for the counts.", "The d shell of Sr is wide enough to take in part of the neighbours' states, so its weight at the Fermi level can be too high.", "These states are calculated without spin–orbit coupling, which would split In 5p."], "caution": "The crystal's structure or ground state is in some doubt; see the notes after the results.", "values": {"filled_shells": {"In 5s": {"electrons_per_atom": 1.0, "centre_eV": -6.24, "lower_mark_eV": -9.2, "upper_mark_eV": -2.6}, "In 5p": {"electrons_per_atom": 2.4, "centre_eV": -3.13, "lower_mark_eV": -7.5, "upper_mark_eV": -0.7}, "Ga 4s": {"electrons_per_atom": 1.2, "centre_eV": -6.08, "lower_mark_eV": -9.4, "upper_mark_eV": -1.7}, "Ga 4p": {"electrons_per_atom": 2.1, "centre_eV": -3.16, "lower_mark_eV": -7.8, "upper_mark_eV": -0.7}}, "states_at_the_fermi_level_per_eV_per_atom": 0.27, "mean_states_per_eV_per_atom_in_ranges_from_the_fermi_level": {"−1.5 to 0 eV": 0.37, "−0.3 to 0 eV": 0.25, "0 to 0.3 eV": 0.27, "0 to 1.5 eV": 0.39}, "shares_at_the_fermi_level_percent": {"In 5p": 36, "Ga 4p": 35, "Sr 4d": 14, "Ga 4s": 10, "In 5s": 2, "the rest": 3}, "states_at_the_fermi_level_per_eV_per_atom_of_its_element": {"Sr 4d": 0.19, "In 5s": 0.014, "In 5p": 0.24, "Ga 4s": 0.068, "Ga 4p": 0.23}}, "structure": {"cell": {"a": 4.718, "c": 11.45}, "sites": [["Sr", "2a", 0, 0, 0], ["In", "4e", 0, 0, 0.3774], ["Ga", "4d", 0, 0.5, 0.25]], "relaxed_in": "r²SCAN", "starting_structure": "a calculated one from the Alexandria database"}, "ground_state": {"method": "r²SCAN", "program": "our DFT code", "energy_above_hull_meV_per_atom": 57, "magnetic_order": "none"}, "notes_on_the_results": {"notes": ["Within 1.5 eV of the Fermi level the density of states, per eV and atom and averaged over about 0.1 eV, is highest (0.73) at +1.20 eV. Within 1.5 eV of the Fermi level it is lowest (0.23) at +0.65 eV.", "The remaining notes are on the crystal's structure and ground state.", "Another structure of this formula, one built by analogy with a form of SrGa₂Al₂, in space group I4/mmm too but with its atoms arranged differently, lies 53 meV per atom below the crystal."]}, "run_times": {"this_property": ["Our DFT code, r²SCAN single point with density of states, 2 runs (5 atoms, 8×8×8 k-mesh, 15×15×15 k-mesh for the density of states): 31 to 34 s each on 4 vCPUs (AMD EPYC).", "Of these, the runs added for the analysis of the shells (methods run: r²SCAN) used 2.3 vCPU-minutes.", "Of these, the runs added for the analysis of the Fermi level (methods run: r²SCAN) used 2.1 vCPU-minutes.", "A calculation may also rest on runs that weren't added for it."]}}